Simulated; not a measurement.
{"material": "amorphous La₄₉Hf₂₃Zr₁₆Sc₁₂ oxide", "nominal_atomic_percent": {"Hf": 8.53, "La": 18.18, "O": 62.89, "Sc": 4.45, "Zr": 5.94}, "how_its_cells_were_made": "The learned potential PET-MAD-S 1.6 cooled 6 melts of about 100 atoms (starting temperature 3800 to 4500 K) at 83 to 99 K/ps, with its pressure corrected to DFT's, to 45% of their starting temperature, and then to 300 K in a few ps. VASP, in r²SCAN+rVV10 without spin, then relaxed each glass's atoms and volume at 0 K. Springs kept the hot anions from pairing. So fast a quench leaves more disorder than a real glass has, and the composition may really crystallise or unmix.", "cell": "Number 6 of 6. One cell's values scatter about the glass's.", "atoms_in_the_cell": {"Hf": 8, "La": 17, "O": 61, "Sc": 5, "Zr": 6}, "structure": {"method": "A learned potential's quench, last relaxed in r²SCAN+rVV10 by our DFT code.", "cubic_cell_side_angstrom": 11.233, "positions_angstrom": {"Hf": [[9.56, 11.05, 1.02], [8.33, 1.74, 8.07], [2.01, 4.36, 6.68], [4.78, 8.21, 10.55], [4.34, 4.63, 1.04], [9.19, 7.77, 7.78], [0.88, 8.82, 10.31], [9.42, 2.61, 10.91]], "La": [[2.64, 5.71, 9.63], [2.91, 10.74, 1.76], [6.54, 10.2, 7.3], [0.8, 7.36, 6.21], [9.05, 1.24, 4.53], [4.93, 1.5, 4.04], [5.53, 1.27, 10.67], [1.64, 7.14, 2.32], [10.86, 10.71, 7.58], [1.4, 2.94, 1.82], [10.43, 4.82, 4.17], [4.02, 5.14, 4.36], [1.68, 1.89, 9.68], [10.11, 4.5, 8.04], [8.34, 7.65, 4.66], [6.86, 5.26, 10.0], [3.2, 10.19, 8.09]], "O": [[2.8, 8.29, 9.65], [5.02, 6.63, 9.03], [3.93, 6.48, 0.31], [9.13, 7.21, 0.74], [11.14, 2.63, 3.83], [5.64, 2.88, 6.03], [1.58, 9.02, 0.91], [10.77, 1.49, 0.74], [8.49, 9.38, 8.75], [3.82, 1.09, 9.06], [8.26, 3.37, 9.37], [0.96, 5.63, 7.87], [6.73, 7.63, 10.88], [0.67, 6.78, 10.89], [2.43, 1.36, 3.49], [2.7, 3.98, 11.18], [0.35, 3.25, 6.44], [11.14, 0.2, 5.3], [3.65, 5.79, 6.68], [8.6, 0.29, 6.7], [8.07, 3.45, 4.1], [0.03, 5.19, 1.97], [5.27, 9.68, 9.25], [4.7, 8.59, 6.47], [6.81, 8.43, 3.14], [9.99, 8.93, 6.06], [10.05, 1.45, 9.06], [11.1, 8.36, 8.41], [8.72, 4.17, 0.78], [2.87, 3.53, 8.29], [10.97, 7.62, 3.91], [4.55, 10.29, 3.62], [4.54, 0.23, 6.3], [5.24, 0.71, 1.7], [3.35, 7.38, 4.02], [10.28, 9.72, 10.99], [6.17, 5.86, 5.18], [7.83, 9.85, 0.95], [8.16, 1.19, 0.34], [1.39, 5.41, 4.97], [2.47, 1.33, 0.49], [7.33, 7.89, 6.82], [9.92, 10.66, 2.93], [6.62, 1.0, 8.58], [9.12, 6.46, 9.32], [8.69, 3.08, 6.63], [9.65, 6.15, 6.34], [8.29, 5.94, 3.08], [6.85, 5.17, 7.62], [2.84, 4.87, 2.43], [1.25, 10.63, 9.41], [6.24, 5.58, 1.3], [7.06, 0.27, 3.75], [3.05, 3.0, 5.51], [1.81, 9.55, 3.57], [1.92, 9.35, 6.23], [5.46, 3.57, 10.89], [1.9, 1.02, 7.08], [10.92, 4.0, 10.34], [4.83, 9.36, 0.95], [5.32, 3.67, 2.78]], "Sc": [[11.17, 9.67, 4.19], [7.34, 4.26, 2.37], [8.49, 8.65, 10.64], [3.99, 1.96, 7.22], [7.31, 7.2, 1.64]], "Zr": [[5.45, 6.73, 7.05], [1.29, 1.7, 5.19], [6.27, 10.26, 2.32], [3.49, 9.15, 4.85], [7.07, 4.15, 5.88], [10.34, 5.69, 0.27]]}}, "density": {"method": "The volume that VASP's r²SCAN+rVV10 gave after the learned potential's quench.", "known_error": "It was 4% from the measured density (root mean square) in 45 oxide glasses and dense films.", "g_per_cm3": 6.49}, "thermal_conductivity": {"method": "Calculated by the harmonic theory of Allen and Feldman, in r²SCAN+rVV10 without spin, by our plane-wave PAW DFT code. That relaxed the cell's atoms again at its volume, to 0.003 eV/Å, and found its force constants by perturbation theory, at 500 eV and Γ. They were interpolated to 4×4×4 wavevectors, with the long-ranged forces of the Born charges. A mode's diffusivity sums its couplings to the others by the heat flux, and we gave that sum's delta function a Gaussian's standard deviation of 0.99 meV, which is four spacings of the lower half of the modes. The modes have Bose–Einstein statistics, and the structure is frozen at every temperature. Anharmonicity, the long free paths of sound waves, any electrons' heat and a film's interfaces are left out.", "known_error": "It usually reads low, and it failed its check on films. For about 55 bulk oxide glasses at room temperature, it gave a median 0.8 of the measured value, and 0.65 to 1.1 for eight in ten. About a quarter of those were measured as diffusivities, which we multiplied by our own heat capacities. For 19 oxide and nitride films the median was 0.8 too, but that range was 0.5 to 1.6, and it predicted the changes between one laboratory's films no better than assuming none. In–Zn and In–Ga–Zn oxides read 0.45 to 0.75, and no oxide of Hf or Zr could be checked. Other temperatures are nearly unchecked, and the cold values can be much lower still, as Si₃N₄'s was at 100 K.", "at_300_k_w_per_m_k": 0.76, "along_x_y_and_z_at_300_k_w_per_m_k": [0.722, 0.781, 0.778], "by_temperature_w_per_m_k": {"100 K": 0.408, "150 K": 0.551, "200 K": 0.65, "250 K": 0.716, "300 K": 0.76, "400 K": 0.813, "500 K": 0.842, "600 K": 0.858}}, "dielectric_response": {"method": "Perturbation theory in r²SCAN+rVV10 by our DFT code, on a shifted 2×2×2 mesh, with the ions' part from the harmonic modes at Γ. One soft mode can dominate that part in a cell.", "known_error": "These weren't themselves checked against measurements. In 356 oxide cells both constants were a median 2% above those of a method in VASP, whose static constant erred by about 25% against measured oxides. That one was 1.6 to 1.8 times too high for five of nine films with much La or Zr, and only 0.4 to 0.6 of the four highest measured constants, those of Nb₂O₅, SrTa₂O₆, LaLuO₃ and a bismuth borate.", "electronic_dielectric_constant": 4.29, "static_dielectric_constant": 21.9, "mean_born_charges_e": {"Hf": 4.79, "La": 4.17, "O": -2.59, "Sc": 3.7, "Zr": 5.0}}, "run_times": ["r²SCAN+rVV10 relaxation, perturbation theory with a field and Allen–Feldman sums in our DFT code (97 atoms): 712 s on 16 vCPUs (AMD EPYC)."]}